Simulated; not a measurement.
{"formula": "ZnSnSbAs", "space_group": "Cc", "property": "relaxed structure and formation energy", "method": {"name": "r²SCAN+rVV10", "program": "dft", "known_error": "On compounds with a large volume per atom in our tests, it missed measured formation enthalpies by 0.06 eV per atom and volumes by 1.7% on average."}, "notes": ["A learned potential took the relaxation's first steps, and DFT finished it. No distortion of lower symmetry was looked for, except any that an order of spins or orbitals brings, so the crystal may be unstable against one.", "The values with spin–orbit coupling rest on a further run, with no atom moved. All the others leave it out.", "The hull is built from a list of measured and predicted phases of these elements, in the same method. Most of those were relaxed by a learned potential and then loosely by DFT, which in a few left the potential's cell as it was.", "Our list of phases has no other structure of this formula, so none was compared.", "Its two gaps alone don't show whether spin–orbit coupling has inverted the bands.", "With spin–orbit coupling a gap in r²SCAN+rVV10 is usually too narrow, unless the bands are inverted, so it needn't be nearer the real one than the gap without."], "caution": "Some of these results are doubtful; see the notes after them.", "structure": {"cell": {"a": 8.575, "b": 8.575, "c": 7.416, "beta": 125.16}, "sites": [["Zn", "4a", 0, 0.1394, 0], ["Sn", "4a", 0.0248, 0.3851, 0.5001], ["Sb", "4a", 0.1249, 0.1114, 0.7506], ["As", "4a", 0.1498, 0.3632, 0.2495]], "relaxed_in": "r²SCAN+rVV10", "before_relaxation": {"source": "a calculated one from the Open Quantum Materials Database", "space_group": "Cc", "cell": {"a": 8.712, "b": 8.713, "c": 7.533, "beta": 125.18}, "sites": [["Zn", "4a", 0, 0.1384, 0], ["Sn", "4a", 0.0246, 0.386, 0.5], ["Sb", "4a", 0.1242, 0.1121, 0.7503], ["As", "4a", 0.1501, 0.3619, 0.2496]]}}, "values": {"formation_energy_eV_per_atom": -0.154, "energy_above_hull_meV_per_atom": 12, "cohesive_energy_eV_per_atom": 2.91, "band_gap_eV": 0.18, "gap_is_direct": true, "least_direct_gap_eV": 0.18, "density_g_per_cm3": 5.67, "volume_Å3_per_atom": 27.87, "magnetic_order": "none", "formation_energy_with_spin_orbit_eV_per_atom": -0.153, "band_gap_with_spin_orbit_eV": 0.07, "least_direct_gap_with_spin_orbit_eV": 0.07, "dimensions_of_bonding": 3, "is_polar": true, "nearest_neighbours_Å": {"Zn–As": 2.45, "Sn–As": 2.63, "Zn–Sb": 2.63}, "neighbours": {"Zn": "2 As at 2.45 and 2.46 Å and 2 Sb at 2.63 Å", "Sn": "2 As at 2.63 and 2.64 Å and 2 Sb at 2.80 and 2.81 Å", "Sb": "2 Zn at 2.63 Å and 2 Sn at 2.80 and 2.81 Å", "As": "2 Zn at 2.45 and 2.46 Å and 2 Sn at 2.63 and 2.64 Å [AsZn₂Sn₂ tetrahedron, angles 106 to 116°]"}, "lowest_mixture_of_other_formulas": [{"formula": "ZnSnAs2", "space_group": "I-42d", "share_of_atoms": 0.5, "formation_energy_eV_per_atom": -0.249, "structure_is_from": "the Materials Project"}, {"formula": "ZnSnSb2", "space_group": "I-42d", "share_of_atoms": 0.5, "formation_energy_eV_per_atom": -0.083, "structure_is_from": "the Materials Project"}], "energy_above_that_mixture_meV_per_atom": 12}, "notes_on_the_results": {"notes": ["With a gap as narrow as this crystal's, r²SCAN+rVV10 can put the wrong valley lowest, as it does in Ge.", "The formation energy is relative to hcp Zn, grey Sn, rhombohedral Sb and grey As.", "No moments survive from a start with parallel spins.", "The band gap is direct, at Γ.", "In r²SCAN+rVV10, a gap as narrow as this crystal's is often half the real one, or less."]}, "run_times": {"relaxation_and_ground_state": ["The learned potential PET-MAD, first guess at the structure, which DFT may not use (8 atoms): 14 s on 4 vCPUs (AMD EPYC).", "r²SCAN+rVV10 single point, 6 runs (8 atoms): from 16 s (60 k-points, light settings) to 81 s (45 k-points, spin-polarised) on 4 vCPUs (AMD EPYC), summing to 4.0 min.", "r²SCAN+rVV10 relaxation (8 atoms, 75 k-points, 5 steps): 36 s on 16 vCPUs (Intel Xeon).", "r²SCAN+rVV10 single point with band energies (8 atoms, 5×5×5 k-mesh, bands at 194 k-points): 40 s on 16 vCPUs (AMD EPYC).", "r²SCAN+rVV10 single point with band energies, 2 runs (8 atoms, 5×5×5 k-mesh): 17 s (bands at 5 k-points) and 20 s (bands at 20 k-points) on 4 vCPUs (AMD EPYC).", "r²SCAN+rVV10+SOC single point with band energies, 2 runs (8 atoms, 60 k-points): 23 s (bands at 10 k-points) and 3.7 min (with a search for the band edges) on 16 vCPUs.", "Together these used 1.7 vCPU-hours."]}}